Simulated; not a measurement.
{"formula": "Y2RhGa", "space_group": "P4/mmm", "property": "relaxed structure and formation energy", "method": {"name": "r²SCAN", "program": "dft", "known_error": "On alloys and other crystals with few anions or none in our tests, it missed measured formation enthalpies by 0.05 eV per atom and volumes by 1.5% on average. Its competing phases and elements may have used any of our builds. Put on one zero, their energies agreed within 0.13 meV per atom in nine of ten, but about one magnetic run in fifty ended in another state."}, "notes": ["A learned potential took the relaxation's first steps, and DFT finished it. No distortion of lower symmetry was looked for, except any that an order of spins or orbitals brings, so the crystal may be unstable against one.", "The hull is built from a list of measured and predicted phases of these elements, in the same method. Most of those were relaxed by a learned potential and then loosely by DFT, which in a few left the potential's cell as it was.", "In our tests the cohesive energies of 22 transition metals missed by 0.4 eV per atom on average, and a compound carries its elements' errors in proportion.", "The states at the Fermi level are averaged over about 0.1 eV.", "The formation energy is relative to hcp Y (ferromagnetic in r²SCAN, unlike the real metal; the moments lower that metal by about 40 meV per Y atom), fcc Rh and α-Ga."], "caution": "Some of these results are doubtful; see the notes after them.", "values": {"formation_energy_eV_per_atom": -0.758, "energy_above_hull_meV_per_atom": 61, "cohesive_energy_eV_per_atom": 4.89, "band_gap_eV": 0.0, "states_at_fermi_level_per_eV_per_atom": 0.55, "unenhanced_sommerfeld_coefficient_mJ_per_K2_per_mol_of_atoms": 1.31, "density_g_per_cm3": 6.79, "volume_Å3_per_atom": 21.43, "magnetic_order": "none", "dimensions_of_bonding": 3, "is_polar": false, "nearest_neighbours_Å": {"Y–Rh": 2.98, "Y–Ga": 3.08}, "neighbours": {"Y": "4 Rh at 2.98 Å, 4 Ga at 3.08 Å and 6 Y (1 at 3.31, 4 at 3.50 and 1 at 3.67 Å)", "Rh": "8 Y at 2.98 Å, 2 Ga at 3.49 Å and 4 Rh at 3.50 Å", "Ga": "8 Y at 3.08 Å, 2 Rh at 3.49 Å and 4 Ga at 3.50 Å"}, "lowest_mixture_of_other_formulas": [{"formula": "YGa", "space_group": "Cmcm", "share_of_atoms": 0.5, "formation_energy_eV_per_atom": -0.764, "structure_is_from": "the Materials Project"}, {"formula": "YRh", "space_group": "Pm-3m", "share_of_atoms": 0.5, "formation_energy_eV_per_atom": -0.874, "structure_is_from": "the Materials Project"}], "energy_above_that_mixture_meV_per_atom": 61}, "structure": {"cell": {"a": 3.503, "c": 6.985}, "sites": [["Y", "2g", 0, 0, 0.237], ["Rh", "1c", 0.5, 0.5, 0], ["Ga", "1d", 0.5, 0.5, 0.5]], "relaxed_in": "r²SCAN", "before_relaxation": {"source": "a calculated one from the Alexandria database", "space_group": "P4/mmm", "cell": {"a": 3.538, "c": 6.95}, "sites": [["Y", "2g", 0, 0, 0.2361], ["Rh", "1c", 0.5, 0.5, 0], ["Ga", "1d", 0.5, 0.5, 0.5]]}}, "notes_on_the_results": {"notes": ["Another structure of this formula, one from Alexandria in space group P2_1/m, lies 17 meV per atom below the crystal. That structure has a formation energy of −0.775 eV per atom and 22.5 Å³ per atom, and is listed with 8 atoms in its primitive cell. On its own mesh of k-points, that structure's gap is zero in r²SCAN.", "No lower state came from starting with parallel or opposed spins."]}, "run_times": {"relaxation_and_ground_state": ["The learned potential PET-MAD, first guess at the structure, which DFT may not use (4 atoms): 13 s on 4 vCPUs (AMD EPYC).", "r²SCAN single point, 12 runs: from 4 s (4 atoms, 384 k-points, light settings) to 23 s (8 atoms, 250 k-points, spin-polarised, light settings) on 4 vCPUs (Intel Xeon), summing to 1.9 min.", "r²SCAN relaxation (4 atoms, 432 k-points, 4 steps): 7 s on 4 vCPUs (Intel Xeon).", "r²SCAN relaxation (4 atoms, 2,400 k-points, 6 steps): 12 s on 16 vCPUs (Intel Xeon).", "r²SCAN single point with band energies (4 atoms, 512 k-points, bands at 242 k-points): 19 s on 4 vCPUs (Intel Xeon).", "Together these used 14 vCPU-minutes."]}}